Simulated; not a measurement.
{"formula": "In2AsP", "space_group": "R3m", "property": "point defect", "of": {"defect": "Mg on In's site", "site": ["In", "3a", 0, 0, 0.4955]}, "method": {"name": "DD-RSH-CAM supercell at one k-point, with the atoms held where r²SCAN+rVV10 left them after a search in PBEsol, and corrected for its size", "program": "VASP 6.6.1, with our DFT code for the band gap and the permittivities, and pydefect 0.10.1 for the correction", "known_error": "Four deep acceptors' levels were 0.4 to 1.2 eV deeper than measured."}, "notes": ["Only the nearest neighbours are listed, so longer bonds may be left out.", "A shallow level's depth isn't the hybrid's own, since the model takes its mass and permittivity from the study in r²SCAN."], "caution": "Some of these results are doubtful; see the notes after them.", "structure": {"cell": {"a": 4.23, "c": 20.728}, "sites": [["In", "3a", 0, 0, 0], ["In", "3a", 0, 0, 0.4955], ["As", "3a", 0, 0, 0.6224], ["P", "3a", 0, 0, 0.1231]], "relaxed_in": "r²SCAN+rVV10", "starting_structure": "a calculated one from the Alexandria database"}, "values": {"host_band_gap_eV": 0.87, "stable_charges": [0, -1], "transition_levels": [{"charges": "0/-1", "above_valence_band_eV": 0.02, "below_conduction_band_eV": 0.84, "kind": "shallow acceptor"}]}, "ground_state": {"method": "r²SCAN+rVV10", "program": "our DFT code", "energy_above_hull_meV_per_atom": 6, "magnetic_order": "none"}, "notes_on_the_results": {"notes": ["Charges from +1 to −1 were calculated, in a supercell of 48 atoms whose images lie 11.2 Å apart. There, at one mean-value k-point, away from Γ, VASP relaxed nine defect structures with PBEsol, and then, with r²SCAN+rVV10, the best at each charge that the defect held. A relaxation stops, often at its first step in the second functional, once it is predicted to gain under 4 meV more in the first or 8 meV in the second, and that gain is counted. One that runs out of steps may have up to 50 meV left. The size correction (after Kumagai and Oba) uses a static permittivity of 13.9 to 14.0 by axis. Across a direct gap of only 0.54 eV that permittivity may be too large, and so the correction too small. Of two sites it is on the one that is lowest at a charge of −1, by 0.13 eV in PBEsol. Its other charges were started only there, and on another site its levels may differ.", "VASP then ran DD-RSH-CAM on two of the defect's structures and on the perfect cell, with the atoms held. Those are the states that were stable in r²SCAN or might become so, and the hybrid hasn't tested any other charge. The valence-band top is the perfect cell's highest level, moved by r²SCAN's step from its k-point to the true top, and the gap of 0.9 eV is DD-RSH-CAM's by our DFT code. DD-RSH-CAM's share of exact exchange falls from 100% at short range to 9% at long range, which is the inverse of the crystal's electronic permittivity, and is half way between at 0.4 Å.", "As the Fermi level rises through the gap, the defect's charge goes from 0 to −1. (0/−1) is shallow: no deeper state of its hole was found, and a hydrogen-like model with a calculated band mass of 0.33 free-electron masses binds it by roughly 0.023 eV. No positive state was found to be stable in the gap.", "Counting from the valence-band top, the study from r²SCAN+rVV10's energies, in HSE06's gap of 0.8 eV, has (0/−1) shallow, about 0.023 eV from the valence-band top by a hydrogen-like model.", "At a charge of −1, it has 3 P at 2.52 Å and 1 As at 2.58 Å, where In had 3 P at 2.57 Å and 1 As at 2.63 Å.", "In DD-RSH-CAM some of the charge is in a band at a charge of 0, so that state is left out.", "These further numbers aren't settled. A state at a charge of 0 isn't counted, since some of the charge is in a band. If it is counted, then by DD-RSH-CAM's own states, at 0 and −1, (0/−1) lies 0.16 eV above the valence-band top. The energy of so spread a hole depends on the cell. At its one k-point, the perfect crystal's highest filled level lies 0.16 eV below the valence-band top, and the hole gains up to 0.16 eV by exchange with itself.", "Another form of this crystal is 4 meV per atom lower, so this one may be unstable to a distortion that this supercell can't hold.", "The remaining notes are on the crystal's structure and ground state.", "At its size, the gap in r²SCAN+rVV10 is typically 20 to 40% too narrow, by our tests, and can be under half the real one."]}, "run_times": {"this_property": ["Our DFT code, r²SCAN DFPT permittivity and Born charges with their ground state (4 atoms, 392 k-points, further k-points of its own for the field's response): 36 s on 16 vCPUs (AMD EPYC).", "Our DFT code, RPA@r²SCAN dielectric matrix at one q-point with its ground state (4 atoms, 4 k-points, 961 empty bands, 150 eV screening cutoff): 8 s on 16 vCPUs (AMD EPYC).", "Our DFT code, DD-RSH-CAM single point (4 atoms, 196 k-points): 30 s on 16 vCPUs (AMD EPYC).", "Our DFT code, DD-RSH-CAM's screened stand-in single point with band energies (4 atoms, 196 k-points, bands at 2 k-points): 56 s on 16 vCPUs (AMD EPYC).", "Our DFT code, r²SCAN single point, 2 runs (4 atoms): 6 s (108 k-points) and 7 s (392 k-points) on 4 vCPUs (AMD EPYC).", "Our DFT code, r²SCAN single point with band energies, 5 runs (4 atoms): from 6 s (242 k-points, bands at 19 k-points) to 13 s (242 k-points, bands at 150 k-points) on 4 vCPUs (AMD EPYC), summing to 38 s.", "Our DFT code, HSE06 single point with band energies (4 atoms, 196 k-points, bands at 2 k-points): 26 s on 16 vCPUs (AMD EPYC).", "Our DFT code, r²SCAN DFPT Γ-point phonons, permittivity and Born charges with their ground state (4 atoms, 392 k-points, further k-points of its own for the field's response): 47 s on 16 vCPUs (AMD EPYC).", "pydefect, finite-size charge corrections, 9 runs: 2 to 3 s each on 4 vCPUs (AMD EPYC), summing to 22 s.", "Its runs, timed or not, include those on the perfect crystal, and the semilocal search for the defect's structures."]}}